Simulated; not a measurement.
{"formula": "C9H12N4S2", "space_group": "Fdd2", "property": "effective masses", "method": {"name": "r²SCAN+rVV10 without spin–orbit coupling or phonons, as the bare bands' conductivity masses, averaged over each edge's carriers at 300 K", "program": "The DFT code and BoltzTraP2 26.3.1", "known_error": "We have no test on crystals of molecules, whose masses depend strongly on the functional, and whose real carriers often hop as small polarons."}, "notes": ["A carrier's mass is the harmonic mean over directions.", "The distance to the next band is the least at one k-point, among the states within 0.1 eV of the edge.", "Coordinates of k are in the reciprocal axes of the conventional cell.", "The remaining notes are on the crystal's structure and ground state.", "In a crystal of molecules, the gap in r²SCAN+rVV10 was typically 35 to 45% narrower than by G₀W₀ in our tests."], "values": {"electron_mass_mₑ": 2.8, "electron_masses_by_direction_mₑ": {"along c": 1.6, "along a": 2.4, "along b": 40}, "electron_density_of_states_mass_mₑ": 4.2, "effective_density_of_conduction_states_at_300_K_per_cm3": 2.2e+20, "conduction_bottom_at": "zone-boundary point k = (1, 1, 0)", "distance_to_the_next_conduction_band_eV": 0.0, "hole_mass_mₑ": 2.2, "hole_masses_by_direction_mₑ": {"along a": 1.5, "along c": 1.6, "along b": 13}, "hole_density_of_states_mass_mₑ": 2.3, "effective_density_of_valence_states_at_300_K_per_cm3": 8.9e+19, "valence_top_at": "Γ", "distance_to_the_next_valence_band_eV": 0.0}, "structure": {"cell": {"a": 13.413, "b": 35.674, "c": 4.359}, "sites": [["C", "8a", 0, 0, 0], ["C", "16b", 0.016, 0.0539, 0.6355], ["C", "16b", 0.0663, 0.3055, 0.8571], ["C", "16b", 0.0895, 0.1024, 0.2913], ["C", "16b", 0.0908, 0.2775, 0.0527], ["H", "16b", -0.0057, 0.3149, 0.7782], ["H", "16b", 0.0199, 0.1003, 0.1636], ["H", "16b", 0.0535, 0.4848, 0.6427], ["H", "16b", 0.045, 0.2583, 0.1801], ["H", "16b", 0.092, 0.1289, 0.4168], ["H", "16b", 0.0974, 0.3511, 0.3843], ["N", "16b", 0.0563, 0.0265, 0.8176], ["N", "16b", 0.0957, 0.071, 0.5022], ["S", "16b", 0.1054, 0.4361, 0.0858]], "relaxed_in": "r²SCAN+rVV10", "starting_structure": "a measured one from the Crystallography Open Database"}, "ground_state": {"method": "r²SCAN+rVV10", "program": "dft", "energy_above_hull_meV_per_atom": 183, "magnetic_order": "none"}, "notes_on_the_results": {"notes": ["Two bands meet at the conduction bottom, to within 5 meV."]}, "run_times": {"this_property": ["r²SCAN+rVV10 single point with band energies, 6 runs (54 atoms, 36 k-points): from 13 s (bands at 1 k-point) to 87 s (bands at 320 k-points) on 16 vCPUs (AMD EPYC), summing to 4.6 min.", "BoltzTraP2, band interpolation and Boltzmann transport (54 atoms, 9 bands, 237 irreducible k-points): 3 s on 4 vCPUs (AMD EPYC).", "Together these used 73 vCPU-minutes."]}}